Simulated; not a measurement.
{"formula": "Sr2EuCu2NbO8", "space_group": "I4/mcm", "property": "relaxed structure and formation energy", "method": {"name": "r²SCAN+U (U = 3 eV on Cu)", "program": "dft", "known_error": "On oxides, oxysalts and halides of mono- and divalent Cu in our tests, each left out of the fit of its elements' energies, it missed measured formation enthalpies by 0.02 eV per atom on average. Its competing phases and elements may have used any of our builds. Put on one zero, their energies agreed within 0.13 meV per atom in nine of ten, but about one magnetic run in fifty ended in another state."}, "notes": ["A learned potential took the relaxation's first steps, and DFT finished it. No distortion of lower symmetry was looked for, except any that an order of spins or orbitals brings, so the crystal may be unstable against one.", "The hull is built from a list of measured and predicted phases of these elements, in the same method. Most of those were relaxed by a learned potential and then loosely by DFT, which in a few left the potential's cell as it was.", "The energies of the metals with a U, and of O₂, F₂ and Cl₂, each have a shift that is fitted to measured formation enthalpies.", "A label such as O1 counts that element's sites, in the structure's order.", "Our list of phases has no other structure of this formula, so none was compared.", "r²SCAN puts Eu's filled 4f levels too high, which narrows the gap of a compound of divalent Eu or closes it, and its volume can be 5% too small. It also binds trivalent Eu too weakly, by about 0.6 eV for each Eu atom beyond its usual error, in our test against measurement.", "Beside the open 4f shell of trivalent Ce, Eu or Yb, the gap in r²SCAN+U usually opens at the 4f levels, and was 4 to 8 times too narrow in our tests on five oxides.", "r²SCAN+U can choose the wrong magnetic order, or give one to a crystal that really has none."], "caution": "Some of these results are doubtful; see the notes after them.", "structure": {"cell": {"a": 5.472, "c": 23.33}, "sites": [["Sr", "8g", 0, 0.5, 0.0999], ["Eu", "4b", 0, 0.5, 0.25], ["Cu", "8f", 0, 0, 0.179], ["Nb", "4c", 0, 0, 0], ["O", "8f", 0, 0, 0.0835], ["O", "8h", 0.184, 0.684, 0], ["O", "16l", 0.2484, 0.7484, 0.3141]], "relaxed_in": "r²SCAN+U (U = 3 eV on Cu)", "before_relaxation": {"source": "a calculated one from the Materials Project", "space_group": "I4/mcm", "cell": {"a": 5.514, "c": 23.706}, "sites": [["Sr", "8g", 0, 0.5, 0.1], ["Eu", "4b", 0, 0.5, 0.25], ["Cu", "8f", 0, 0, 0.1784], ["Nb", "4c", 0, 0, 0], ["O", "8f", 0, 0, 0.0837], ["O", "8h", 0.1806, 0.6806, 0], ["O", "16l", 0.2483, 0.7483, 0.3157]]}}, "values": {"formation_energy_eV_per_atom": -2.58, "energy_above_hull_meV_per_atom": 0, "band_gap_eV": 0.5, "gap_is_direct": false, "least_direct_gap_eV": 0.59, "density_g_per_cm3": 6.42, "volume_Å3_per_atom": 12.48, "magnetic_order": "antiferromagnetic", "kind_of_order_is_decided_in_this_method": true, "net_moment_μB_per_formula_unit": 0.0, "dimensions_of_bonding": 3, "is_polar": false, "nearest_neighbours_Å": {"Cu–O": 1.94, "Nb–O": 1.95, "Eu–O": 2.44, "Sr–O": 2.73}, "neighbours": {"Sr": "10 O at 2.73 to 2.80 Å [2 more O at 3.38 Å]", "Eu": "8 O (4 at 2.44 and 4 at 2.45 Å) [EuO₈ cube]", "Cu": "5 O (4 at 1.94 and 1 at 2.23 Å) [CuO₅ square pyramid]", "Nb": "6 O (2 at 1.95 and 4 at 2.00 Å) [NbO₆ octahedron]", "O1": "1 Nb at 1.95 Å, 1 Cu at 2.23 Å (Nb–O–Cu 180°) and 4 Sr at 2.76 Å", "O2": "2 Nb at 2.00 Å (150° apart) and 2 Sr at 2.73 Å", "O3": "2 Cu at 1.94 Å (170° apart), 2 Eu at 2.44 and 2.45 Å and 2 Sr at 2.78 and 2.80 Å"}, "shortest_distances_of_other_pairs_Å": {"Eu–Cu": 3.2, "Sr–Cu": 3.3, "Cu–Cu": 3.31, "Sr–Eu": 3.5, "Sr–Nb": 3.59, "Sr–Sr": 3.87, "Eu–Eu": 3.87, "Nb–Nb": 3.87}, "lowest_mixture_of_other_formulas": [{"formula": "Sr5Nb4O15", "space_group": "P-3c1", "share_of_atoms": 0.429, "formation_energy_eV_per_atom": -3.308, "structure_is_from": "the Materials Project"}, {"formula": "SrCuO2", "space_group": "Cmcm", "share_of_atoms": 0.214, "formation_energy_eV_per_atom": -1.993, "structure_is_from": "the Materials Project"}, {"formula": "CuO", "space_group": "C2/c", "share_of_atoms": 0.179, "formation_energy_eV_per_atom": -0.813, "structure_is_from": "the Materials Project"}, {"formula": "Eu2O3", "space_group": "Ia-3", "share_of_atoms": 0.179, "formation_energy_eV_per_atom": -3.226}], "energy_above_that_mixture_meV_per_atom": -14}, "notes_on_the_results": {"notes": ["Through its 10 O, Sr shares faces with 4 Sr, 1 Eu and 4 Cu, edges with 1 Sr and 4 Nb, and corners with 4 Sr and 4 Eu. Through its 8 O, Eu shares faces with 2 Sr, edges with 4 Eu and 8 Cu, and corners with 8 Sr. Through its 5 O, Cu shares faces with 4 Sr, edges with 4 Eu, and corners with 4 Cu (Cu–O–Cu 170°) and 1 Nb. Through its 6 O, Nb shares edges with 8 Sr, and corners with 2 Cu and 4 Nb (Nb–O–Nb 150°).", "The formation energy is relative to fcc Sr (ferromagnetic in r²SCAN, unlike the real metal; the moments lower that metal by about 8 meV per Sr atom), distorted bcc Eu (antiferromagnetic in r²SCAN), Cu's fitted energy, bcc Nb and O₂'s fitted energy.", "The relaxed crystal is itself among the listed phases, one from the Materials Project, and the Materials Project or the COD lists a sample in its space group.", "Its Eu has a moment of about 6 μB, which marks it as trivalent, or nearly so. The real trivalent ion has no moment in its ground state, since its orbital moment, which is left out here, cancels its spin. r²SCAN+U also puts its one empty majority-spin 4f level at or just above the Fermi level, which closes any real gap or makes it far too narrow.", "Occupations of the d shells' natural orbitals, out of 1 for each spin, with U = 3 eV on Cu: Cu, majority 1.00 × 3, 0.98, 0.97 and minority 1.00 × 2, 0.99, 0.97, 0.42.", "The electrons with a U may settle in several states, and this is the lowest that a search found in this cell.", "The band gap is indirect, from the zone-boundary point k = (0.5, 0, 0.5) to the zone-boundary point k = (0.5, 0.5, 0.5). The least direct gap lies at the zone-boundary point k = (0.5, 0, 0.5). Here k is in the reciprocal axes of the conventional cell."]}, "run_times": {"relaxation_and_ground_state": ["The learned potential PET-OMat, first guess at the structure, which DFT may not use (28 atoms): 12 s on 4 vCPUs (AMD EPYC).", "r²SCAN+U single point, 10 runs (28 atoms, spin-polarised): from 22 s (25 k-points) to 51 s (64 k-points, light settings) on 4 vCPUs (AMD EPYC), summing to 6.3 min.", "r²SCAN+U single point, 11 runs (spin-polarised): from 15 s (28 atoms, 64 k-points, light settings) to 44 s (28 atoms, 147 k-points) on 16 vCPUs (AMD EPYC), summing to 5.3 min.", "r²SCAN+U search for the lowest filling of the orbitals, 2 runs (28 atoms, 9 k-points, spin-polarised, light settings): 39 s to 5.3 min each on 4 vCPUs (AMD EPYC).", "r²SCAN+U relaxation, 4 runs (28 atoms, spin-polarised): from 41 s (64 k-points, 7 steps) to 2.2 min (100 k-points, 11 steps) on 16 vCPUs (AMD EPYC), summing to 4.7 min.", "r²SCAN+U single point with band energies, 2 runs (28 atoms, 147 k-points, spin-polarised): 84 s (bands at 81 k-points) and 94 s (bands at 52 k-points) on 16 vCPUs (AMD EPYC).", "Together these used 4.3 vCPU-hours."]}}